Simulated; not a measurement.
{"formula": "Sr3Ga2O6", "space_group": "I4/mmm", "property": "point defect", "of": {"defect": "interstitial Sr"}, "method": {"name": "r²SCAN supercell at one k-point, searched from several starting structures in PBEsol, corrected for its size, and set against HSE06's band edges", "program": "VASP 6.6.1, with our DFT code for the band edges and the permittivity, and pydefect 0.10.1 for the correction", "known_error": "This sort of defect wasn't checked systematically, but donors' levels deeper than 0.1 eV were 0.4 eV from measured ones on average, and anion vacancies' 0.6 eV; formation energies were 0.5 eV off for Schottky and Frenkel pairs, nearly all in halides, and a like calculation of neutral oxygen vacancies was 0.8 eV off."}, "notes": ["Charges from +2 to 0 were calculated, in a supercell of 99 atoms whose images lie 11.6 Å apart. There, at one mean-value k-point, away from Γ, VASP relaxed six defect structures with PBEsol, and then, with r²SCAN, the best at each charge that the defect held. A relaxation stops, often at its first step in the second functional, once it is predicted to gain under 4 meV more in the first or 8 meV in the second, and that gain is counted. One that runs out of steps may have up to 50 meV left. The size correction (after Kumagai and Oba) uses a static permittivity of 11.2 to 17.3 by axis.", "Only its likeliest places were calculated, so a lower one may have been missed. Only the nearest neighbours are listed, so longer bonds may be left out. HSE06 often makes so wide a gap too narrow, by a few tenths of an eV or, in the widest, by over 2 eV, so levels may lie further from one edge or both than is given, and one just inside the true gap may be missed. The edges' error also passes into the formation energies of charged states, and of those with a shallow or localised carrier.", "The remaining notes are on the crystal's structure and ground state.", "The gap in r²SCAN is typically 20 to 30% too narrow, by our tests."], "caution": "Some of these results are doubtful; see the notes after them.", "values": {"host_band_gap_eV": 2.85, "stable_charges": [2, 1, 0], "further_charges_may_be_stable": true, "transition_levels": [{"charges": "+2/+1", "above_valence_band_eV": 2.76, "below_conduction_band_eV": 0.09, "kind": "shallow donor"}, {"charges": "+1/0", "above_valence_band_eV": 2.83, "below_conduction_band_eV": 0.02, "kind": "shallow donor"}], "formation_energy_with_fermi_level_at_valence_band_top_eV": {"+2": -0.04, "+1": 2.71, "0": 5.54}, "formation_energy_with_fermi_level_in_mid_gap_eV": 2.81, "growth_for_these_energies": {"favours_the_defect": "most", "chemical_potentials_from_elements_at_0_K_eV": {"Sr": -2.17}, "in_equilibrium_with": ["the phases into which the crystal would decompose, in its place", "solid Sr₄Ga₂O₇ (structure by analogy)", "solid Sr₂Ga₂O₅ from the Materials Project", "solid SrGa₄ from the Materials Project"]}, "opposite_growth": {"chemical_potentials_from_elements_at_0_K_eV": {"Sr": -4.85}, "in_equilibrium_with": ["the phases into which the crystal would decompose, in its place", "O₂ gas at 1000 K and 1 bar", "solid Sr₄Ga₂O₇ (structure by analogy)", "solid Sr₂Ga₂O₅ from the Materials Project"], "adds_to_formation_energy_eV": 2.68}}, "structure": {"cell": {"a": 3.851, "c": 20.169}, "sites": [["Sr", "2a", 0, 0, 0], ["Sr", "4e", 0, 0, 0.1816], ["Ga", "4e", 0, 0, 0.3962], ["O", "4e", 0, 0, 0.3037], ["O", "8g", 0, 0.5, 0.0845]], "relaxed_in": "r²SCAN", "starting_structure": "a calculated one from the Open Quantum Materials Database"}, "ground_state": {"method": "r²SCAN", "program": "our DFT code", "energy_above_hull_meV_per_atom": 16, "magnetic_order": "none"}, "notes_on_the_results": {"notes": ["Aligned by the mean electrostatic potential, HSE06's valence-band top lies 0.83 eV below r²SCAN's, and its conduction-band bottom 0.26 eV above r²SCAN's, whose gap is 1.75 eV with the supercell's settings. Unless it is said below, a deep level stays put while those edges move, so its depth changes by that edge's shift.", "The level (+2/+1) is shallow: no deeper state of its electron was found by a search that began in PBEsol, and a hydrogen-like model with a calculated band mass of 0.39 free-electron masses binds it by roughly 0.094 eV. The level (+1/0) is shallow: no deeper state of its electron was found by a search that began in PBEsol, and a hydrogen-like model with a calculated band mass of 0.39 free-electron masses binds it by roughly 0.024 eV.", "At a charge of +2, it has 6 O at 2.37 to 2.75 Å and 4 Sr at 2.83 Å.", "These energies put the crystal 16 meV per atom above its competing phases of other formulas, which is within the functional's error, so it is taken as level with them, which narrows the chemical potentials' range or fixes them. From its element at 0 K, whatever else that would form, it costs 2.17 eV less.", "No run was made at a negative charge, since the search stops where PBEsol shows no level of the defect's own for more electrons, so such a state isn't ruled out.", "O₂ is taken as no richer than at 1000 K and 1 bar, and all else is at 0 K. With the Fermi level less than 0.02 eV above the valence-band top its energy is below zero, so it would form until it had pushed the Fermi level back."]}, "run_times": {"this_property": ["Our DFT code, r²SCAN single point (11 atoms, 72 k-points): 7 s on 4 vCPUs (AMD EPYC).", "Our DFT code, HSE06 single point with band energies (11 atoms, 72 k-points, bands at 1 k-point): 27 s on 16 vCPUs (AMD EPYC).", "Our DFT code, r²SCAN single point with band energies (11 atoms, 144 k-points, bands at 4 k-points): 6 s on 4 vCPUs (AMD EPYC).", "Our DFT code, r²SCAN DFPT Γ-point phonons, permittivity and Born charges with their ground state (11 atoms, 100 k-points, further k-points of its own for the field's response): 22 s on 16 vCPUs (AMD EPYC).", "pydefect, finite-size charge corrections, 5 runs: 2 to 4 s each on 4 vCPUs (Intel Xeon), summing to 12 s.", "Its runs, timed or not, include those on the perfect crystal, and any on an element, but not those behind its hull of competing phases."]}}